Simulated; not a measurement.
{"formula": "CrSnSeF2", "space_group": "P4/mmm", "property": "magnetic ordering temperature, exchange couplings and magnons", "method": {"name": "r²SCAN linear response, with a classical Monte Carlo", "program": "The DFT code and UppASD 6.0.2"}, "notes": ["The spins are turned slightly, with all the electrons free to relax, and the energy is mapped on E = −Σ J e·e over pairs of unit vectors, so a positive J favours parallel spins.", "The Curie–Weiss temperature is much rougher than an ordering temperature, and can have the wrong sign where couplings compete.", "A coupling's neighbours are the number of such pairs that an atom of its first site has, on average.", "The values leave out spin–orbit coupling.", "The remaining notes are on the crystal's structure and ground state.", "Without a U, r²SCAN can turn an insulating oxide or halide with moments into a metal.", "r²SCAN can give a metal moments that are too large, or that the real one lacks, and can choose the wrong order."], "caution": "Some of these results are doubtful; see the notes after them.", "values": {"curie_temperature_K": 289, "mean_field_temperature_K": 379, "curie_weiss_temperature_K": 379, "model_keeps_the_order": true, "magnon_bandwidth_meV": 81, "spin_wave_stiffness_meV_Å2": 212, "exchange_stiffness_pJ_per_m": 3.8, "mean_spins_with_what_they_induce_μB": {"Cr": 4.0}, "chief_couplings": [{"pair": "Cr–Cr", "distance_Å": 4.07, "neighbours": 4, "J_meV": 8.0}, {"pair": "Cr–Cr", "distance_Å": 5.46, "neighbours": 2, "J_meV": 23.0}, {"pair": "Cr–Cr", "distance_Å": 5.76, "neighbours": 4, "J_meV": 0.9}, {"pair": "Cr–Cr", "distance_Å": 6.81, "neighbours": 8, "J_meV": 1.5}, {"pair": "Cr–Cr", "distance_Å": 7.94, "neighbours": 8, "J_meV": 0.2}, {"pair": "Cr–Cr", "distance_Å": 8.15, "neighbours": 4, "J_meV": 1.0}, {"pair": "Cr–Cr", "distance_Å": 10.91, "neighbours": 2, "J_meV": -1.3}]}, "structure": {"cell": {"a": 4.074, "c": 5.457}, "sites": [["Cr", "1a", 0, 0, 0], ["Sn", "1d", 0.5, 0.5, 0.5], ["Se", "1b", 0, 0, 0.5], ["F", "2f", 0, 0.5, 0]], "relaxed_in": "r²SCAN", "starting_structure": "a calculated one from the Alexandria database"}, "ground_state": {"method": "r²SCAN", "program": "dft", "energy_above_hull_meV_per_atom": 237, "magnetic_order": "ferromagnetic"}, "notes_on_the_results": {"notes": ["An oxide or a halide without a gap is often a false metal, whose couplings can be far from the real crystal's.", "In this calculation it is a metal. The moment on Sn (0.19 μB) counts as induced, and not as a spin. Induced moments are by Hirshfeld's partitioning.", "All of one atom's couplings add up to: Cr +98.0 meV. The model fades them out between 12 and 24 Å, and each sum is of the faded ones, though the chief couplings are given whole.", "In the model this order is stable against every small turn, so no spiral, canting or other order lies lower.", "The magnons are from linear spin-wave theory without anisotropy. Their stiffness is the geometric mean of three principal values that run from 160 to 370 meV Å². The higher magnons would be broadened by the electrons' spin flips.", "The response is on a k-mesh of 1,000 points, with a smearing of 0.1 eV.", "A metal's distant couplings converge slowly. In our test on 142 metals of up to 16 atoms, by the force theorem, a k-mesh 1.5 times as fine, with the couplings faded out by 36 Å, changed the mean-field temperature by a median 1%. It changed those stiffnesses and magnon speeds that we would give as values by a median 3%, and one in ten by over 14%, and it reversed the order's stability against small turns in 9 of the metals.", "The remaining notes are on the crystal's structure and ground state.", "The Cr ions lie on a symmetry axis and, by a rough count from the net moment, may have their d level partly filled, and no run started from a Jahn–Teller distortion that alternates from ion to ion. So r²SCAN could have missed a gap that needs such a distortion, or an order of the orbitals or charges."]}, "run_times": {"this_property": ["r²SCAN single point (5 atoms, 150 k-points, spin-polarised, light settings): 6 s on 4 vCPUs (AMD EPYC).", "r²SCAN single point with exchange couplings (5 atoms, 1,000 k-points, spin-polarised): 3.6 min on 4 vCPUs (Intel Xeon).", "UppASD, classical Heisenberg Monte Carlo temperature scan with the model's ground state and spin waves (1 spin and 326 couplings per cell, supercells of some thousands of spins): 4.9 min on 2 vCPUs (AMD EPYC).", "Together these used 25 vCPU-minutes."]}}